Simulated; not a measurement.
{"formula": "PCl5", "space_group": "P4/n", "property": "Bader charges", "method": {"name": "r²SCAN+rVV10, with Bader's analysis of the density", "program": "our DFT code", "known_error": "In our tests on over 100 crystals, our DFT code's and VASP's mean charges of an element differed by 0.01 e in the median, and by about 0.3 e at most, in perchlorates, where our DFT code's match a calculation with all the electrons."}, "notes": ["Sites are numbered by element in the order of the structure's list, and are given only where an element's atoms differ by 0.05 e or more.", "A Bader charge is not an oxidation state: in a salt it's usually smaller, and in an alloy it also counts how the atoms share the space.", "Our own script averages the atoms' charges, and gives any maximum of the density on a bond between two like atoms of a non-metal or metalloid to those atoms.", "The remaining notes are on the crystal's structure and ground state.", "A real form can lie above another if it is made at high pressure or temperature. DFT can also misrank two forms, as r²SCAN puts rutile above anatase, and hcp Co above bcc.", "In a crystal of molecules, the gap in r²SCAN+rVV10 was typically 35 to 45% narrower than by G₀W₀ in our tests."], "structure": {"origin_choice": 2, "cell": {"a": 9.059, "c": 7.504}, "sites": [["P", "2a", 0.25, 0.75, 0], ["P", "2c", 0.25, 0.25, 0.3822], ["Cl", "2c", 0.25, 0.25, 0.0972], ["Cl", "2c", 0.25, 0.25, 0.675], ["Cl", "8g", 0.0268, 0.1686, 0.3865], ["Cl", "8g", 0.0811, 0.7998, 0.1493]], "relaxed_in": "r²SCAN+rVV10", "starting_structure": "a measured one from the Crystallography Open Database"}, "values": {"mean_charges_e": {"P": 2.55, "Cl": -0.51}, "charges_of_unlike_sites_e": {"P1": 2.97, "P2": 2.14}, "mean_basin_volumes_Å3": {"P": 6.4, "Cl": 29.1}}, "ground_state": {"method": "r²SCAN+rVV10", "program": "our DFT code", "energy_above_hull_meV_per_atom": 8, "magnetic_order": "none"}, "notes_on_the_results": {"notes": ["The remaining notes are on the crystal's structure and ground state.", "The crystal lies 8 meV per atom above another structure of this formula, one from the Materials Project in space group C2/m, made of separate Cl, PCl₄ and PCl₆ groups."]}, "run_times": {"this_property": ["Our DFT code, r²SCAN+rVV10 single point with Bader charges (24 atoms, 72 k-points): 28 s on 16 vCPUs (Intel Xeon)."]}}